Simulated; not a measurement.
{"formula": "C16H12CoN8", "space_group": "P-1", "property": "Bader charges", "method": {"name": "r²SCAN+rVV10, with Bader's analysis of the density", "program": "our DFT code", "known_error": "In our tests on over 100 crystals, our DFT code's and VASP's mean charges of an element differed by 0.01 e in the median, and by about 0.3 e at most, in perchlorates, where our DFT code's match a calculation with all the electrons."}, "notes": ["Sites are numbered by element in the order of the structure's list, and are given only where an element's atoms differ by 0.05 e or more.", "A Bader charge is not an oxidation state: in a salt it's usually smaller, and in an alloy it also counts how the atoms share the space.", "Our own script averages the atoms' charges, and gives any maximum of the density on a bond between two like atoms of a non-metal or metalloid to those atoms.", "The remaining notes are on the crystal's structure and ground state.", "Without a U, the gap in r²SCAN+rVV10 of a compound with moments on an open d shell can be several times too narrow.", "r²SCAN+rVV10 can choose the wrong magnetic order, or give one to a crystal that really has none."], "structure": {"cell": {"a": 6.969, "b": 7.297, "c": 9.176, "alpha": 76.49, "beta": 69.9, "gamma": 62.5}, "sites": [["Co", "1a", 0, 0, 0], ["C", "2i", 0.0099, 0.4232, 0.4545], ["C", "2i", 0.0577, 0.1118, 0.2922], ["C", "2i", 0.1448, 0.7842, 0.6004], ["C", "2i", 0.1681, 0.6312, 0.522], ["C", "2i", 0.2083, 0.3231, 0.3407], ["C", "2i", 0.2321, 0.1719, 0.26], ["C", "2i", 0.283, 0.2707, 0.8738], ["C", "2i", 0.3217, 0.5516, 0.8991], ["N", "2i", 0.0846, 0.9493, 0.2175], ["N", "2i", 0.1943, 0.1622, 0.8906], ["N", "2i", 0.2647, 0.7139, 0.9392], ["N", "2i", 0.4034, 0.3731, 0.8464], ["H", "2i", 0.0115, 0.1257, 0.7137], ["H", "2i", 0.2477, 0.8416, 0.1907], ["H", "2i", 0.2832, 0.8279, 0.5751], ["H", "2i", 0.3277, 0.5581, 0.4378], ["H", "2i", 0.3508, 0.3603, 0.3137], ["H", "2i", 0.3901, 0.0972, 0.1747]], "relaxed_in": "r²SCAN+rVV10", "starting_structure": "a measured one from the Crystallography Open Database"}, "values": {"mean_charges_e": {"Co": 1.4, "C": 0.47, "N": -1.39, "H": 0.18}, "charges_of_unlike_sites_e": {"C1": -0.02, "C2": 0.36, "C3": -0.02, "C4": -0.04, "C5": -0.04, "C6": -0.03, "C7": 1.78, "C8": 1.77, "N1": -1.2, "N2": -1.43, "N3": -1.4, "N4": -1.52, "H1": 0.43, "H2": 0.45, "H3": 0.05, "H4": 0.05, "H5": 0.05, "H6": 0.07}, "mean_basin_volumes_Å3": {"Co": 9.1, "C": 10.0, "N": 16.9, "H": 5.6}}, "ground_state": {"method": "r²SCAN+rVV10", "program": "our DFT code", "energy_above_hull_meV_per_atom": 222, "magnetic_order": "antiferromagnetic"}, "notes_on_the_results": {"notes": ["The basins leave out 4% of the cell, where the density is under 0.001 electrons per bohr³.", "The remaining notes are on the crystal's structure and ground state.", "Its volume ends 6% smaller than in the measured structure from which it began. The calculation leaves out thermal and zero-point expansion."]}, "run_times": {"this_property": ["Our DFT code, r²SCAN+rVV10 single point with Bader charges (74 atoms, 60 k-points, spin-polarised): 2.7 min on 16 vCPUs (AMD EPYC)."]}}